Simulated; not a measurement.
{"title": "an adsorbed Ru atom taking Cl from the terrace, and leaving as RuCl, on RuAl(110) with 1 Cl on the cell's terrace", "sort": "a metal adatom's uptake of a ligand, and its desorption", "process": "chemical etching, by neutral molecules or atoms in a vacuum, with no ions, light or solvent", "equation": "*Ru + *Cl → RuCl(g)", "notation": "A star marks an atom or group that is bound to the metal, and (g) one molecule in the gas. The adatom is written with every ligand that touches it, whether or not that also touches the terrace.", "surface": "RuAl(110), with one Ru adatom as *Ru, and 1 further Cl on the terrace in each cell (1.0 per nm²). A learned potential relaxed 240 arrangements, and DFT 3 of the lowest that have just those ligands on the adatom, a further Cl near it and a whole terrace. The lowest that kept those ligands and the terrace in DFT began the search for paths. But the energies count from a form that r²SCAN+rVV10 puts about 0.06 eV lower. It came from a later check, which compared the minima that DFT had already met with any new ones that a learned potential proposed and DFT relaxed, with the further Cl at any distance. Another may be lower still.", "series": [{"series": "A metal's adatom takes a ligand from the terrace and desorbs (the element that it takes: Cl; the atoms of that element that it already has: 0; its other ligands, which are O atoms: 0; the atoms of that element on the cell's terrace: 1)", "what_changes": "the metal and its face", "here": "Ru on RuAl(110)"}, {"series": "A metal's adatom takes a ligand from the terrace and desorbs (the metal and its face: Ru on RuAl(110); the atoms of that element that it already has: 0; its other ligands, which are O atoms: 0; the atoms of that element on the cell's terrace: 1)", "what_changes": "the element that it takes", "here": "Cl"}, {"series": "A metal's adatom takes a ligand from the terrace and desorbs (the metal and its face: Ru on RuAl(110); the element that it takes: Cl; its other ligands, which are O atoms: 0; the atoms of that element on the cell's terrace: 1)", "what_changes": "the atoms of that element that it already has", "here": 0}], "method": {"slab": "The slab was cut from the bulk crystal, with 4 atomic layers. The lowest 2 are held at the bulk's places. For this record DFT relaxed all but the 32 held atoms of the slab's 66 (Al₃₂Ru₃₃Cl), in a periodic cell of 11.91 by 10.31 Å at 125° (1.00 nm²) that is 22.5 Å high.", "dft": "Plane-wave PAW DFT, with a cutoff of 510 eV (around which the plane waves fade out), a 3×3 mesh of k-points centred on Γ, Gaussian smearing of 0.2 eV and a dipole correction. Each gas is one molecule in a box, at the same cutoff. Structures were converged on r²SCAN+rVV10's own forces, to 0.03 eV/Å unless a doubt says otherwise, by our optimiser, in which a learned potential only chooses the next point. Each energy is then a single point with a search for lower electronic states, magnetic ones included. The values in rev-vdW-DF2 and RPBE are such single points on r²SCAN+rVV10's structures, and not those methods' own minima or saddles. RPBE has no dispersion term, so can put a state that dispersion binds, as it does a large adsorbed molecule, far too high.", "search": "Paths were searched with the potential PET-MAD (PET-MAD-S 1.6, learned from r²SCAN without spin), with D3(BJ) added. From 2 choices of reacting atoms it relaxed 95 poses with the bonds half made, tried to climb from 1 of them to saddles, and drove the bonds from 10 other starts, and found 11 paths, repeats included. The choices were of these sorts: with Cl pulled along the terrace; with Cl pulled off the terrace. 3 of the lowest paths were then tried in DFT. The record gives the lowest, preferring those without side reactions. Each saddle has a negative curvature in DFT, and was followed down on both sides. A lower path, or another reaction altogether, may exist. Beside those counts, a second search from 21 new starts, with another learned potential, offered DFT one further path. The path leaves out a move of over 1 Å on the terrace. So a learned potential tried 113 hops, turns and uptakes, in search of a whole route, with any minima that the terrace's symmetry or an exchange of like atoms relates taken as one. DFT sized 1 route, by a few steps of relaxation at new minima, and across the proposed modes of new saddles.", "zero_point_terms": "They are harmonic, from the vibrations of 8 atoms at and around the reacting bonds, with all the others held.", "warnings": "The optimiser's points go through the program's interface for dynamics, which can warn of a trajectory's energy whenever the search jumps to an unrelated structure. A real change of electronic state at a given structure shows against its single point, and is then listed as a doubt."}, "known_errors": ["This sort of step hasn't been checked against measurements. In a related check of 14 measured bonds of H, O, Cl and I atoms to metals, r²SCAN+rVV10 overbound by a mean 12% (28% in the four with a halogen), where RPBE erred by 5%.", "In 25 such steps whose site and path were searched again, from other seeds and harder, the barrier moved by a mean 0.09 eV (16%). It fell by 0.1 to 0.2 eV in four, and rose by 0.1 to 0.5 eV in six. ", "Energies are electronic ones, extrapolated to no smearing, with no zero-point, thermal or entropy terms and no spin–orbit coupling. They hold for this slab and coverage, and the slab's size wasn't varied for this case.", "The adatom stands for one that a step edge, an ion or earlier etching has supplied, and the cost of making it isn't included. Real metals often etch through a thicker reacted layer, or as dimers and trimers, which weren't calculated."], "doubts": ["The leaving molecule has an open shell, for which semilocal DFT without spin–orbit coupling is less sure. That bears only on the energies to the gas.", "Some of these results are doubtful; see the notes after them."], "reacting_bonds": {"mechanism_searched": "The adatom binds one more Cl, which may also stay bound to the terrace. The path ends at the adsorbed RuCl, if that has a minimum, and the desorption is then given only as an energy.", "bonds_to_form": ["Ru65–Cl66"], "bonds_free_to_break_or_stay": ["Al57–Cl66", "Ru52–Cl66", "Ru54–Cl66"]}, "outcome": "One saddle was found on the path. The step's largest rise is from the path's end to the products apart. The barrier counts from before a move of 4.1 Å to the path's start, whose own saddle wasn't located. At the path's end the new ligand is clear of the terrace.", "values": [{"quantity": "barrier", "definition": "The energy of the saddle less that of the surface before the step. The path itself starts 0.06 eV above the latter, and no saddle between those two was converged.", "eV": {"r²SCAN+rVV10": 0.37, "rev-vdW-DF2": 0.42, "RPBE": 0.37}, "agreement": "The slab's 2 methods with dispersion span 0.05 eV, or 14% of r²SCAN+rVV10's value.", "zero_point_term_to_add_eV": {"r²SCAN+rVV10": -0.01}}, {"quantity": "reverse barrier", "definition": "The energy of the saddle less that of the path's end.", "eV": {"r²SCAN+rVV10": 0.48, "rev-vdW-DF2": 0.59, "RPBE": 0.81}, "agreement": "The slab's 2 methods with dispersion span 0.11 eV, or 23% of r²SCAN+rVV10's value.", "zero_point_term_to_add_eV": {"r²SCAN+rVV10": -0.01}}, {"quantity": "largest rise", "definition": "Each method's own largest rise from one state to a later one, between the reactants and the products, among the states that it calculated. In r²SCAN+rVV10 it's from the path's end to the products apart.", "eV": {"r²SCAN+rVV10": 5.4, "rev-vdW-DF2": 5.74, "RPBE": 4.65}, "agreement": "The slab's 2 methods with dispersion span 0.34 eV, or 6% of r²SCAN+rVV10's value.", "zero_point_term_to_add_eV": {"r²SCAN+rVV10": -0.04}}, {"quantity": "reaction energy", "definition": "The energy of the products apart less that of the surface before the step. It's negative where the step releases energy. The surface after was relaxed from this path's end, and may not be in its lowest form.", "eV": {"r²SCAN+rVV10": 5.29, "rev-vdW-DF2": 5.57, "RPBE": 4.21}, "agreement": "The slab's 2 methods with dispersion agree on the sign, and span 0.28 eV, or 5% of r²SCAN+rVV10's value. RPBE, without dispersion, has the same sign as r²SCAN+rVV10.", "zero_point_term_to_add_eV": {"r²SCAN+rVV10": -0.04}}, {"quantity": "reaction energy before anything leaves", "definition": "The energy of the path's end less that of the surface before the step. The path's end may not be the adsorbed product's lowest form.", "eV": {"r²SCAN+rVV10": -0.12, "rev-vdW-DF2": -0.17, "RPBE": -0.44}, "agreement": "The slab's 2 methods with dispersion agree on the sign, and span 0.05 eV, or 42% of r²SCAN+rVV10's value. RPBE, without dispersion, has the same sign as r²SCAN+rVV10.", "zero_point_term_to_add_eV": {"r²SCAN+rVV10": 0.0}}, {"quantity": "desorption energy of what leaves", "definition": "The energy of the products apart less that of the path's end. It includes the surface's relaxation afterwards, and no barrier to it was searched for. The path's end may not be the adsorbed product's lowest form.", "eV": {"r²SCAN+rVV10": 5.4, "rev-vdW-DF2": 5.74, "RPBE": 4.65}, "agreement": "The slab's 2 methods with dispersion agree on the sign, and span 0.34 eV, or 6% of r²SCAN+rVV10's value. RPBE, without dispersion, has the same sign as r²SCAN+rVV10.", "zero_point_term_to_add_eV": {"r²SCAN+rVV10": -0.04}}], "rate_constants": {"about": "log₁₀ of rates in s⁻¹ over one saddle at one site, by harmonic transition-state theory. Each takes its method's energies, and r²SCAN+rVV10's quantum vibrations of the atoms that the zero-point terms cover, with those under 50 cm⁻¹ raised to that. The spread is that of the methods with dispersion. It isn't the whole error, since tunnelling, other paths, anharmonic motion and the other atoms' entropy are left out. None is given where a barrier is too low for the theory, or from a molecule that the method binds by under 3kT. They haven't been checked against measurements, and aren't rates of growth or etching.", "tables": [{"of": "From the surface before the step over the saddle. The products lie above this saddle, so the whole step can be far slower.", "rates": [{"celsius": 25, "log10_per_second": {"r²SCAN+rVV10": 7.0, "rev-vdW-DF2": 6.0, "RPBE": 7.0}, "spread_in_decades": 1.0}, {"celsius": 250, "log10_per_second": {"r²SCAN+rVV10": 9.7, "rev-vdW-DF2": 9.1, "RPBE": 9.7}, "spread_in_decades": 0.6}, {"celsius": 600, "log10_per_second": {"r²SCAN+rVV10": 11.1, "rev-vdW-DF2": 10.8, "RPBE": 11.1}, "spread_in_decades": 0.3}]}, {"of": "Backwards from the path's end over the saddle.", "rates": [{"celsius": 25, "log10_per_second": {"r²SCAN+rVV10": 4.6, "rev-vdW-DF2": 2.8, "RPBE": -0.9}, "spread_in_decades": 1.8}, {"celsius": 250, "log10_per_second": {"r²SCAN+rVV10": 8.1, "rev-vdW-DF2": 7.0, "RPBE": 4.9}, "spread_in_decades": 1.1}, {"celsius": 600, "log10_per_second": {"r²SCAN+rVV10": 9.9, "rev-vdW-DF2": 9.3, "RPBE": 8.1}, "spread_in_decades": 0.6}]}]}, "notes": ["A separate search found no form of the adsorbed product that lies more than 0.05 eV below the path's end in r²SCAN+rVV10.", "In rev-vdW-DF2 the atoms' moments differ much from r²SCAN+rVV10's in the surface before the step, the saddle, the path's end and the surface after the step.", "In RPBE the atoms' moments differ much from r²SCAN+rVV10's in the surface before the step, the saddle, the path's end and the surface after the step."], "states": {"about": "All of these are r²SCAN+rVV10's, unless a key names another method. An atom's number is its place in the cell, and a bonded neighbour is any atom within about 1.3 times the sum of the covalent radii, which at a saddle can be a mere contact. Energies count from the surface before the step, with any arriving gas far away. An imaginary wavenumber is from DFT's curvature along a direction that the optimiser's model gave, so its size is a lower limit. Atoms' moments are Hirshfeld's. Where a molecule has no bound empty level, its LUMO is a state of its box. A d band's centre is taken from 10 eV below the Fermi level to 5 eV above. The dipole is the whole cell's, and is positive where its positive end is on top.", "in_order": [{"state": "the surface before the step", "is": "a minimum", "energy_eV": 0.0, "lengths_Å": {"Ru65–Cl66": 5.99, "Al57–Cl66": 2.49, "Ru52–Cl66": 2.47, "Ru54–Cl66": 2.47}, "bonded_neighbours_Å": {"Ru52": "Cl66 2.47, Al58 2.58, Al60 2.59, Al63 2.63, Al44 2.64, Al57 2.64, Al42 2.66, Ru50 2.70, Ru37 3.02, Ru36 3.06, Ru54 3.09", "Ru54": "Cl66 2.47, Al62 2.58, Al60 2.59, Al59 2.63, Al44 2.64, Al57 2.64, Al46 2.66, Ru56 2.69, Ru39 3.02, Ru38 3.06, Ru52 3.09", "Al57": "Cl66 2.49, Ru49 2.55, Ru51 2.55, Ru38 2.55, Ru36 2.55, Ru52 2.64, Ru54 2.64, Al63 2.93, Al59 2.94, Al44 2.94, Al41 2.99", "Ru65": "Ru56 2.35, Ru50 2.35, Al61 2.59, Al64 2.60", "Cl66": "Ru52 2.47, Ru54 2.47, Al57 2.49"}, "bader_charges_e": {"Ru52": -1.47, "Ru54": -1.47, "Al57": 1.94, "Ru65": -0.75, "Cl66": -0.64}, "moments_muB": {"cell": 5.06, "Ru52": -0.02, "Ru54": -0.02, "Al57": -0.01, "Ru65": 1.24, "Cl66": -0.01}, "work_function_eV": 4.53, "d_band_centres_from_the_fermi_level_eV": {"Ru52": -1.38, "Ru54": -1.38, "Ru65": -1.56}, "cell's_moment_by_method_muB": {"r²SCAN+rVV10": 5.1, "rev-vdW-DF2": 0.0, "RPBE": 0.0}, "dipole_e_Å": 0.17}, {"state": "the path's start", "is": "a minimum", "energy_eV": 0.06, "lengths_Å": {"Ru65–Cl66": 3.77, "Al57–Cl66": 2.45, "Ru52–Cl66": 2.49, "Ru54–Cl66": 2.49}, "other_bonds_since_the_reactants": "Ru49–Ru65, Ru51–Ru65 and Al57–Ru65 formed, and Ru50–Ru65, Ru56–Ru65 and Al61–Ru65 parted"}, {"state": "the saddle", "is": "a saddle", "energy_eV": 0.37, "lengths_Å": {"Ru65–Cl66": 2.64, "Al57–Cl66": 2.5, "Ru52–Cl66": 2.79, "Ru54–Cl66": 2.79}, "angles_deg": {"Al57–Cl66–Ru65": 56, "Ru52–Cl66–Ru65": 105, "Ru54–Cl66–Ru65": 105}, "imaginary_wavenumber_per_cm": 102, "bonded_neighbours_Å": {"Ru52": "Al58 2.51, Al57 2.56, Al44 2.58, Al60 2.59, Al63 2.60, Al42 2.64, Cl66 2.79, Ru54 2.86, Ru37 2.98, Ru36 3.05, Ru50 3.09", "Ru54": "Al62 2.51, Al57 2.56, Al44 2.58, Al60 2.59, Al59 2.60, Al46 2.63, Cl66 2.79, Ru52 2.86, Ru39 2.97, Ru38 3.05, Ru56 3.09", "Al57": "Ru65 2.43, Ru38 2.47, Ru36 2.47, Ru52 2.56, Ru54 2.56, Ru51 2.68, Ru49 2.69, Cl66 2.50, Al44 2.86, Al41 2.93, Al59 2.98, Al63 2.98", "Ru65": "Ru49 2.38, Ru51 2.38, Al57 2.43, Al64 3.07, Cl66 2.64", "Cl66": "Al57 2.50, Ru65 2.64, Ru52 2.79, Ru54 2.79"}, "bader_charges_e": {"Ru52": -1.71, "Ru54": -1.71, "Al57": 2.14, "Ru65": -0.28, "Cl66": -0.64}, "moments_muB": {"cell": 5.93, "Ru52": 0.24, "Ru54": 0.24, "Al57": -0.01, "Ru65": 1.3, "Cl66": 0.06}, "work_function_eV": 4.68, "dipole_e_Å": 0.09, "other_bonds_since_the_reactants": "Ru49–Ru65 and Ru51–Ru65 formed, and Ru50–Ru65, Ru56–Ru65 and Al61–Ru65 parted"}, {"state": "the path's end", "is": "a minimum", "energy_eV": -0.12, "lengths_Å": {"Ru65–Cl66": 2.23, "Al57–Cl66": 4.35, "Ru52–Cl66": 5.91, "Ru54–Cl66": 5.91}, "bonded_neighbours_Å": {"Ru52": "Al58 2.53, Al57 2.55, Al44 2.57, Al63 2.58, Al42 2.59, Al60 2.59, Ru54 2.93, Ru37 2.95, Ru36 2.97, Ru50 3.03", "Ru54": "Al62 2.53, Al57 2.55, Al44 2.57, Al59 2.58, Al46 2.59, Al60 2.59, Ru52 2.93, Ru39 2.95, Ru38 2.97, Ru56 3.03", "Al57": "Ru52 2.55, Ru54 2.55, Ru36 2.61, Ru38 2.61, Ru65 2.66, Ru49 2.67, Ru51 2.67, Al59 3.00, Al63 3.00, Al44 3.02, Al41 3.09", "Ru65": "Cl66 2.23, Ru49 2.34, Ru51 2.34, Al57 2.66, Al64 2.66", "Cl66": "Ru65 2.23"}, "bader_charges_e": {"Ru52": -1.88, "Ru54": -1.88, "Al57": 1.87, "Ru65": -0.31, "Cl66": -0.49}, "moments_muB": {"cell": -0.52, "Ru52": -0.29, "Ru54": -0.29, "Al57": 0.01, "Ru65": -0.88, "Cl66": -0.09}, "work_function_eV": 5.51, "dipole_e_Å": -0.37, "other_bonds_since_the_reactants": "Ru49–Ru65, Ru51–Ru65 and Al57–Ru65 formed, and Ru50–Ru65, Ru56–Ru65 and Al61–Ru65 parted"}, {"state": "the surface after the step", "is": "a minimum", "bonded_neighbours_Å": {"Ru52": "Al44 2.58, Al42 2.58, Al57 2.58, Al58 2.58, Al63 2.58, Al60 2.58, Ru37 2.97, Ru36 2.97, Ru54 2.97, Ru50 2.98", "Ru54": "Al44 2.58, Al46 2.58, Al57 2.58, Al62 2.58, Al59 2.58, Al60 2.58, Ru39 2.97, Ru38 2.97, Ru52 2.97, Ru56 2.98", "Al57": "Ru36 2.56, Ru38 2.56, Ru54 2.58, Ru52 2.58, Ru51 2.58, Ru49 2.58, Al44 2.97, Al41 2.97, Al63 2.98, Al59 2.98"}, "bader_charges_e": {"Ru52": -1.83, "Ru54": -1.83, "Al57": 1.72}, "moments_muB": {"cell": 0.0, "Ru52": -0.3, "Ru54": -0.3, "Al57": 0.01}, "work_function_eV": 4.83, "cell's_moment_by_method_muB": {"r²SCAN+rVV10": 0.0, "rev-vdW-DF2": 0.0, "RPBE": 0.0}, "dipole_e_Å": 0.0}, {"state": "the leaving gas", "is": "a molecule of RuCl", "lengths_Å": {"Ru65–Cl66": 2.21}, "bonded_neighbours_Å": {"Ru65": "Cl66 2.21", "Cl66": "Ru65 2.21"}, "bader_charges_e": {"Ru65": 0.5, "Cl66": -0.5}, "moments_muB": {"molecule": 3.0, "Ru65": 2.8, "Cl66": 0.2}, "homo_lumo_gap_eV": {"r²SCAN+rVV10": 1.26}}]}, "structures": {"about": "Positions in Å of the reacting groups and the atoms that hold them, with the vacuum along +z. The minima and saddles are r²SCAN+rVV10's. The slab is periodic in its plane, so two bonded atoms may be printed a cell apart.", "the path's start": "Ru49 2.86 4.19 12.27; Ru51 6.07 4.19 12.27; Ru52 3.02 8.46 12.36; Ru54 5.91 8.46 12.36; Al57 4.47 6.26 12.37; Al64 4.47 2.03 12.37; Ru65 4.46 4.04 13.98; Cl66 4.47 7.80 14.28", "the saddle": "Ru49 2.89 4.18 12.29; Ru51 6.04 4.18 12.29; Ru52 3.04 8.47 12.35; Ru54 5.90 8.47 12.35; Al57 4.47 6.35 12.17; Al64 4.47 2.12 12.39; Ru65 4.46 4.75 13.99; Cl66 4.46 7.34 14.47", "the path's end": "Ru49 2.88 4.21 12.25; Ru51 6.05 4.21 12.25; Ru52 3.00 8.44 12.29; Ru54 5.93 8.44 12.29; Al57 4.47 6.35 12.39; Al64 4.47 2.08 12.39; Ru65 4.47 4.21 13.97; Cl66 4.47 4.25 16.20"}, "notes_on_the_results": {"doubts": ["In r²SCAN+rVV10 this slab is slightly lower with weak magnetic moments, which may be an artefact of the functional.", "The program warned of the electronic state or energy of the path's end (changed spin)."]}, "run_times": ["search for an adatom's site with the learned potential PET-MAD and D3(BJ), 2 runs (66 atoms): 239 to 595 s each on 16 vCPUs (AMD EPYC).", "r²SCAN+rVV10 relaxation, with the learned potential PET-MAD choosing the steps, 12 runs (64 to 66 atoms): 174 to 1,934 s each on 16 vCPUs (AMD EPYC, AMD EPYC 9755, Intel Xeon, Intel Xeon 6975P-C, Intel Xeon Platinum 8488C).", "r²SCAN+rVV10 single point, with a search for lower electronic states, 14 runs (64 to 66 atoms): 345 to 2,262 s each on 16 vCPUs (AMD EPYC, AMD EPYC 9755, Intel Xeon, Intel Xeon 6975P-C).", "r²SCAN+rVV10 relaxations of a molecule in the DFT code, from several shapes and spins (2 atoms): 1,347 s on 8 vCPUs (AMD EPYC).", "search for the step's paths with the learned potential PET-MAD and D3(BJ) (66 atoms): 264 s on 16 vCPUs (AMD EPYC).", "starts for a second search with the learned potential PET-MAD and D3(BJ) (66 atoms): 127 s on 8 vCPUs (AMD EPYC).", "searches for saddles and their ends with a learned potential, and not DFT, 6 runs (66 atoms): 10 to 66 s each on one shared H100.", "single points on a second search's paths with the learned potential PET-MAD and D3(BJ) (66 atoms): 31 s on 4 vCPUs (AMD EPYC).", "r²SCAN+rVV10 search for saddles and their ends in the DFT code, with the learned potential PET-MAD choosing the steps (66 atoms): 7,938 s on 16 vCPUs (Intel Xeon).", "r²SCAN+rVV10 relaxation of a molecule in the DFT code, with the learned potential PET-MAD choosing the steps, 2 runs (2 atoms): 103 to 134 s each on 8 vCPUs (AMD EPYC, Intel Xeon).", "r²SCAN+rVV10 single point of a molecule in the DFT code, with a search for lower electronic states, 2 runs (2 atoms): 52 to 92 s each on 8 vCPUs (AMD EPYC, AMD EPYC 9755).", "rev-vdW-DF2 single point of a molecule in the DFT code, with a search for lower electronic states (2 atoms): 129 s on 8 vCPUs (AMD EPYC 9755).", "RPBE single point of a molecule in the DFT code, with a search for lower electronic states (2 atoms): 197 s on 8 vCPUs (Intel Xeon).", "rev-vdW-DF2 single point, with a search for lower electronic states, 2 runs (66 atoms): 253 to 316 s each on 16 vCPUs (AMD EPYC 9755).", "RPBE single point, with a search for lower electronic states, 2 runs (66 atoms): 258 to 275 s each on 16 vCPUs (AMD EPYC 9755).", "rev-vdW-DF2 single points on 3 structures in the DFT code, with a search for lower electronic states (66 atoms): 556 s on 16 vCPUs (Intel Xeon 6975P-C).", "RPBE single points on 3 structures in the DFT code, with a search for lower electronic states (66 atoms): 1,026 s on 16 vCPUs (Intel Xeon).", "r²SCAN+rVV10 force constants by finite differences in the DFT code, 4 runs (64 to 66 atoms): 1,505 to 3,931 s each on 16 vCPUs (AMD EPYC 9755, Intel Xeon, Intel Xeon 6975P-C).", "r²SCAN+rVV10 force constants by finite differences in the DFT code (2 atoms): 581 s on 8 vCPUs (Intel Xeon).", "relaxations with a learned potential, and not DFT (66 atoms): 1 s on one shared H100.", "r²SCAN+rVV10 rough relaxation of a proposed saddle across its mode in the DFT code, with the learned potential PET-MAD choosing the steps, 3 runs (66 atoms): 550 to 602 s each on 16 vCPUs (AMD EPYC 9755).", "r²SCAN+rVV10 rough relaxation of a proposed minimum in the DFT code, with the learned potential PET-MAD choosing the steps, 2 runs (66 atoms): 492 to 539 s each on 16 vCPUs (AMD EPYC 9755)."]}